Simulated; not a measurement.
{"material": "amorphous SiO₂/largely crystalline HfO₂ with an oxide layer of 50% Mg and 50% Y", "family": "dipole layers between amorphous silica and largely crystalline hafnia", "design": {"dopant": "Mg", "codopant": "Y", "share": 50}, "added_cations_1e14_per_cm2": {"Mg": 3.63, "Y": 3.63}, "method": "Learned potentials made this structure. NEP89 quenched the two films, and PET-MAD relaxed them, and then, with every mass set to 25 u, melted the middle of the stack at 5000 K, held it at 3200 K for 4.5 ps, cooled it to 1400 K in 9 ps and then to 100 K, and relaxed it. r²SCAN at 500 eV (PAW, Γ point, dipole correction) then relaxed it for up to 12 steps, towards 0.12 eV/Å. Atoms tagged 0 stayed where the potentials put them, and those tagged 2 moved as one body. The undoped stacks' and crystalline oxides' values were calculated beforehand in the DFT code, with the same PAW files. A threshold shift is the vacuum step of a blank, which is the same stack with a layer of HfO₂, less this stack's.", "check_against_measurements": "This method missed its check: for six elements, differences between mean shifts were 0.32 V off, where 0.25 was allowed and predicting no change gives 0.44. That supports a large change's direction, and not its size. The other quantities are unchecked. Measured with Y alone, in other stacks: −0.14 V for 0.1 nm of its oxide, and −0.22 V for 0.7 nm (Zheng et al., IEEE Transactions on Electron Devices, 2022).", "limits": "There is no silicon channel, gate metal or fixed charge, and the layer was put at the interface by hand. The potentials have no explicit long-range electrostatics. PET-MAD's energies favour large dipoles more than r²SCAN's do, so it probably exaggerates differences between layers. The slab's free faces can set its gap. The melt's height is fixed by an assumed volume for each oxide, which the added thickness mostly repeats.", "note": "This is one small glass. Its step scatters from glass to glass by 0.6 to 1.2 V, depending on the layer, so only the mean of many is a prediction. A state's shares are as the DFT code divides it among the atoms, and another division would give other shares.", "zero_of_the_shifts": "The blank only adds HfO₂ to HfO₂, which should shift nothing, yet its vacuum step lies 0.26 ± 0.05 V from that of the stack with no layer, for an unknown cause. So the zero of these shifts is unsure by about that much, and those from the blank were mostly more negative than the measured ones.", "threshold_shift_of_all_cells_V": {"mean": -0.422, "standard_error": 0.072, "cells": 128, "mean_from_the_stack_with_no_layer": -0.158}, "r2SCAN": {"vacuum_step_hafnia_less_silica_eV": -0.415, "slab_gap_eV": 4.063, "highest_filled_state_shares": {"O": 0.96, "Si": 0.0, "Hf": 0.04, "Y": 0.0, "Mg": 0.0}, "lowest_empty_state_shares": {"O": 0.63, "Si": 0.1, "Hf": 0.05, "Y": 0.14, "Mg": 0.08}, "threshold_shift_V": -1.245, "largest_force_left_eV_per_angstrom": 0.102, "dopants": {"Mg": {"effective_coordination_number": 4.17, "oxygen_bond_angstrom": 1.994, "share_of_its_oxygens_on_Si": 0.25, "share_of_its_oxygens_on_Hf": 0.67}, "Y": {"effective_coordination_number": 4.78, "oxygen_bond_angstrom": 2.252, "share_of_its_oxygens_on_Si": 0.25, "share_of_its_oxygens_on_Hf": 0.75}}, "Si_O_Si_bridges": 45, "oxygens_on_one_Si": 6, "O_O_bonds": 0}, "structure_from_the_learned_potentials": {"cell_angstrom": [10.5, 10.5, 29.0], "elements": "O O O O O O Si O O O O Si O Si O O O O O O Si Si O O O Si O O Si Si O O Si O O O Si Si O O O Si O Si O Si O O O O O Si Si Si O O Si Si O Si O Si O Si O O O Si O O O Si O Hf Hf O O Hf O Hf Hf O O Hf O O Hf O O O O O Hf Hf Hf O O O O O O Hf O Hf O O O Hf O Hf O Hf Hf Hf O O Hf O O O O O O Hf O O O O O O O O Hf O O O Hf Hf O O Hf Hf O O O Y Mg Mg Mg Y Mg Y O O O O Y O O O O O", "tags": "011100101001001010101011100101000010110010110100011001110010010011011101122211221122222221111111222122221222111221111121211112221121122121222111111111111111111111", "positions_angstrom": [[5.513, 0.102, 5.692], [9.528, 0.718, 9.957], [1.439, 6.357, 13.36], [5.902, 7.084, 10.708], [1.048, 9.253, 6.456], [4.401, 6.578, 8.58], [4.335, 3.378, 9.809], [0.268, 1.223, 5.651], [5.995, 10.44, 15.234], [9.171, 1.807, 7.637], [7.974, 6.078, 5.523], [4.746, 1.516, 12.119], [6.774, 4.021, 6.501], [9.333, 6.546, 8.265], [8.656, 10.062, 12.105], [2.059, 8.61, 8.769], [8.694, 8.695, 10.063], [5.366, 3.629, 8.583], [9.272, 6.274, 9.842], [2.837, 3.448, 9.143], [5.05, 7.751, 9.526], [8.251, 4.642, 6.301], [4.334, 4.413, 11.082], [8.013, 7.033, 12.138], [6.846, 0.112, 10.106], [6.03, 10.327, 8.706], [4.247, 4.987, 6.538], [5.738, 0.387, 12.599], [10.263, 1.562, 8.79], [2.531, 8.766, 10.288], [8.074, 7.434, 7.71], [4.642, 2.486, 6.284], [9.298, 1.867, 6.017], [9.106, 3.44, 5.58], [0.622, 0.427, 12.994], [2.879, 0.58, 6.191], [8.382, 10.219, 10.518], [1.26, 6.399, 11.76], [4.71, 0.629, 8.165], [7.489, 8.835, 5.596], [5.353, 2.839, 12.925], [4.408, 0.924, 6.576], [2.373, 7.364, 11.09], [1.825, 0.851, 11.97], [7.22, 0.104, 7.653], [4.798, 4.394, 12.666], [5.75, 8.758, 8.469], [9.016, 5.047, 7.691], [2.831, 7.26, 6.635], [1.635, 2.328, 11.336], [9.344, 9.785, 14.594], [1.318, 0.357, 6.571], [1.547, 7.996, 7.362], [1.516, 3.505, 10.193], [3.753, 4.682, 13.823], [1.271, 4.949, 10.971], [7.268, 7.373, 6.276], [4.265, 6.544, 6.958], [5.95, 8.067, 13.316], [5.257, 3.793, 6.97], [1.049, 0.831, 8.108], [6.39, 6.946, 12.262], [5.643, 7.14, 6.316], [7.098, 10.354, 6.041], [4.6, 1.936, 10.557], [4.135, 8.882, 10.296], [0.276, 7.023, 7.644], [9.497, 0.279, 13.307], [6.027, 5.44, 12.769], [0.232, 3.023, 9.347], [8.124, 0.929, 5.379], [9.048, 7.398, 10.97], [1.691, 2.18, 18.725], [0.514, 1.904, 23.19], [0.514, 7.159, 23.189], [5.766, 3.057, 23.612], [10.141, 7.384, 16.066], [5.738, 1.177, 16.901], [9.268, 8.309, 23.613], [9.265, 9.744, 22.085], [0.626, 5.537, 19.517], [9.63, 1.827, 18.352], [2.259, 8.306, 23.615], [7.514, 7.16, 23.194], [7.513, 0.655, 21.604], [4.013, 0.655, 21.602], [2.264, 4.493, 22.092], [5.764, 8.308, 23.621], [9.264, 5.866, 23.562], [5.74, 4.787, 19.965], [3.753, 8.139, 18.661], [2.133, 10.064, 19.938], [3.814, 8.25, 16.571], [0.467, 0.654, 19.439], [7.472, 9.088, 19.165], [9.292, 4.724, 20.044], [7.517, 3.381, 21.797], [4.014, 5.906, 21.607], [0.517, 5.898, 21.609], [8.763, 7.309, 19.048], [0.516, 3.372, 21.8], [4.013, 7.157, 23.193], [5.761, 0.617, 23.559], [2.263, 9.742, 22.084], [4.507, 1.695, 18.759], [0.514, 8.622, 21.79], [2.267, 5.864, 23.563], [5.766, 4.497, 22.088], [2.327, 6.982, 16.003], [3.995, 10.292, 19.265], [7.689, 6.1, 15.168], [5.764, 9.745, 22.089], [9.268, 4.495, 22.091], [7.566, 5.628, 19.419], [6.249, 7.274, 19.296], [0.06, 4.84, 17.757], [3.591, 3.403, 18.206], [5.742, 9.734, 20.002], [2.262, 3.054, 23.62], [10.409, 4.231, 15.322], [4.014, 3.38, 21.803], [2.389, 3.483, 16.621], [9.277, 9.823, 19.868], [4.416, 6.404, 19.516], [1.07, 7.303, 18.928], [9.263, 0.614, 23.557], [4.015, 8.628, 21.804], [0.513, 0.648, 21.605], [7.62, 4.982, 17.565], [5.098, 3.098, 16.699], [7.513, 5.907, 21.609], [3.286, 0.965, 12.698], [8.905, 0.6, 16.891], [9.264, 3.056, 23.617], [5.762, 5.866, 23.561], [5.52, 7.448, 16.144], [7.514, 1.911, 23.186], [10.175, 8.183, 17.872], [7.513, 8.628, 21.802], [2.263, 0.612, 23.556], [4.013, 1.907, 23.188], [0.5, 2.972, 17.191], [2.476, 4.731, 19.791], [0.292, 10.071, 17.656], [1.883, 10.096, 10.935], [2.014, 5.041, 15.075], [9.225, 5.55, 16.297], [6.86, 1.265, 14.003], [9.219, 2.836, 14.802], [5.974, 5.194, 16.221], [4.792, 9.628, 13.824], [1.128, 8.247, 14.605], [4.258, 5.375, 17.827], [10.476, 7.433, 11.712], [7.618, 1.895, 15.843], [8.723, 1.694, 13.374], [7.444, 8.182, 15.159], [10.324, 1.64, 15.854], [8.269, 9.048, 17.191], [4.253, 10.205, 17.242], [3.128, 9.119, 14.793], [7.148, 0.483, 18.116]]}, "structure_after_r2SCAN": {"cell_angstrom": [10.5, 10.5, 29.0], "elements": "O O O O O O Si O O O O Si O Si O O O O O O Si Si O O O Si O O Si Si O O Si O O O Si Si O O O Si O Si O Si O O O O O Si Si Si O O Si Si O Si O Si O Si O O O Si O O O Si O Hf Hf O O Hf O Hf Hf O O Hf O O Hf O O O O O Hf Hf Hf O O O O O O Hf O Hf O O O Hf O Hf O Hf Hf Hf O O Hf O O O O O O Hf O O O O O O O O Hf O O O Hf Hf O O Hf Hf O O O Y Mg Mg Mg Y Mg Y O O O O Y O O O O O", "tags": "011100101001001010101011100101000010110010110100011001110010010011011101122211221122222221111111222122221222111221111121211112221121122121222111111111111111111111", "positions_angstrom": [[5.513, 0.102, 5.692], [9.541, 0.723, 9.964], [1.538, 6.371, 13.34], [6.02, 7.045, 10.631], [1.048, 9.253, 6.456], [4.401, 6.578, 8.58], [4.334, 3.392, 9.813], [0.268, 1.223, 5.651], [6.22, 10.291, 15.14], [9.171, 1.807, 7.637], [7.974, 6.078, 5.523], [4.773, 1.542, 12.114], [6.774, 4.021, 6.501], [9.333, 6.546, 8.265], [8.71, 9.984, 12.09], [2.059, 8.61, 8.769], [8.782, 8.689, 10.016], [5.366, 3.629, 8.583], [9.312, 6.259, 9.835], [2.837, 3.448, 9.143], [5.095, 7.726, 9.521], [8.251, 4.642, 6.301], [4.316, 4.432, 11.08], [8.122, 7.022, 12.11], [6.875, 0.074, 10.099], [6.03, 10.327, 8.706], [4.247, 4.987, 6.538], [5.784, 0.414, 12.559], [10.263, 1.562, 8.79], [2.582, 8.713, 10.277], [8.074, 7.434, 7.71], [4.642, 2.486, 6.284], [9.298, 1.867, 6.017], [9.106, 3.44, 5.58], [0.7, 0.347, 12.966], [2.879, 0.58, 6.191], [8.415, 10.19, 10.505], [1.328, 6.368, 11.749], [4.71, 0.629, 8.165], [7.489, 8.835, 5.596], [5.35, 2.866, 12.909], [4.408, 0.924, 6.576], [2.445, 7.278, 11.019], [1.882, 0.816, 11.941], [7.22, 0.104, 7.653], [4.854, 4.424, 12.643], [5.75, 8.758, 8.469], [9.016, 5.047, 7.691], [2.831, 7.26, 6.635], [1.628, 2.265, 11.278], [9.4, 9.804, 14.575], [1.318, 0.357, 6.571], [1.547, 7.996, 7.362], [1.513, 3.481, 10.18], [3.895, 4.82, 13.841], [1.275, 4.904, 10.988], [7.268, 7.373, 6.276], [4.265, 6.544, 6.958], [6.044, 8.012, 13.223], [5.257, 3.793, 6.97], [1.049, 0.831, 8.108], [6.502, 6.894, 12.188], [5.643, 7.14, 6.316], [7.098, 10.354, 6.041], [4.627, 1.953, 10.547], [4.184, 8.836, 10.318], [0.276, 7.023, 7.644], [9.577, 0.251, 13.254], [6.158, 5.379, 12.652], [0.225, 3.031, 9.326], [8.124, 0.929, 5.379], [9.144, 7.407, 10.945], [1.911, 2.09, 18.523], [0.762, 1.825, 23.002], [0.763, 7.08, 23.0], [6.016, 2.978, 23.423], [10.29, 7.305, 15.909], [5.946, 1.106, 16.792], [9.517, 8.23, 23.425], [9.514, 9.665, 21.896], [0.874, 5.444, 19.337], [9.856, 1.717, 18.152], [2.508, 8.228, 23.426], [7.762, 7.082, 23.005], [7.762, 0.576, 21.415], [4.262, 0.576, 21.413], [2.513, 4.414, 21.903], [6.013, 8.23, 23.432], [9.513, 5.788, 23.373], [5.975, 4.703, 19.772], [4.003, 8.074, 18.523], [2.359, 9.983, 19.752], [4.01, 8.232, 16.454], [0.698, 0.559, 19.242], [7.703, 8.972, 19.025], [9.541, 4.622, 19.843], [7.766, 3.302, 21.608], [4.263, 5.827, 21.418], [0.766, 5.819, 21.42], [8.998, 7.206, 18.918], [0.764, 3.293, 21.611], [4.262, 7.078, 23.004], [6.01, 0.538, 23.37], [2.512, 9.663, 21.895], [4.741, 1.618, 18.6], [0.763, 8.543, 21.602], [2.516, 5.786, 23.374], [6.014, 4.419, 21.899], [2.434, 7.066, 15.978], [4.23, 10.208, 19.126], [7.832, 6.02, 14.987], [6.012, 9.666, 21.901], [9.517, 4.416, 21.902], [7.81, 5.523, 19.234], [6.481, 7.17, 19.1], [0.357, 4.787, 17.539], [3.773, 3.29, 18.008], [5.983, 9.643, 19.827], [2.511, 2.975, 23.431], [10.554, 4.16, 15.163], [4.263, 3.301, 21.614], [2.576, 3.371, 16.408], [9.546, 9.716, 19.667], [4.647, 6.296, 19.332], [1.298, 7.22, 18.781], [9.512, 0.535, 23.369], [4.264, 8.55, 21.616], [0.762, 0.569, 21.417], [7.833, 4.903, 17.373], [5.285, 3.011, 16.53], [7.762, 5.828, 21.421], [3.316, 1.005, 12.677], [9.1, 0.476, 16.706], [9.513, 2.978, 23.428], [6.011, 5.788, 23.373], [5.677, 7.36, 16.01], [7.763, 1.832, 22.998], [10.39, 8.083, 17.734], [7.762, 8.55, 21.614], [2.512, 0.533, 23.367], [4.262, 1.828, 22.999], [0.688, 2.878, 16.986], [2.721, 4.64, 19.612], [0.514, 9.962, 17.432], [1.957, 10.039, 10.941], [2.116, 5.1, 15.104], [9.383, 5.491, 16.115], [7.002, 1.163, 13.926], [9.308, 2.805, 14.681], [6.132, 5.119, 16.047], [4.952, 9.559, 13.742], [1.282, 8.303, 14.552], [4.418, 5.282, 17.635], [10.576, 7.442, 11.67], [7.768, 1.824, 15.716], [8.821, 1.673, 13.235], [7.59, 8.114, 15.06], [10.472, 1.575, 15.646], [8.469, 8.925, 17.064], [4.43, 10.166, 17.092], [3.3, 9.103, 14.671], [7.373, 0.377, 17.959]]}, "run_times": ["melt and quench of 2 cells with the learned potential PET-MAD, 64 runs (162 atoms): 3,751 to 5,517 s each on 4 vCPUs (AMD EPYC).", "r²SCAN relaxation, 128 runs (162 atoms): 134 to 1,151 s each on 16 vCPUs (AMD EPYC, Intel Xeon).", "HSE06 single point, 4 runs (162 atoms): 426 to 586 s each on 16 vCPUs (AMD EPYC)."]}